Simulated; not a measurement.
{"formula": "BaIrO3", "space_group": "Pm-3m", "property": "sound speeds, the Debye temperature, and rough estimates of the thermal conductivity", "method": {"name": "Christoffel's equation for sound, starting from the crystal as relaxed in BLYP", "program": "dft", "run_in": "BLYP", "by_quantity": ["Debye temperature, longitudinal speed of sound, transverse speed of sound: BLYP, from the elastic constants"], "in_general": "The elastic constants, from strained cells in the ground state's own method, give the speeds and the Debye temperature. Cahill's model gives the conductivity of a glass, and Slack's formula a rough one for the crystal, with no scattering calculated and the anharmonicity guessed from Poisson's ratio. In our test on 51 measured crystals, with r²SCAN's elastic constants, Slack's was typically off by a factor of 2.6, either way. The ground state's own program gives the stresses. Our own scripts fit the elastic constants to them, and apply the published formulas."}, "structure": {"cell": {"a": 4.123}, "sites": [["Ba", "1a", 0, 0, 0], ["Ir", "1b", 0.5, 0.5, 0.5], ["O", "3c", 0, 0.5, 0.5]], "relaxed_in": "BLYP", "starting_structure": "a calculated one from the Materials Project"}, "values": {"longitudinal_sound_speed_of_a_polycrystal_in_km/s": 4.87, "shear_sound_speed_of_a_polycrystal_in_km/s": 2.38, "Debye_mean_of_the_sound_speeds_in_km/s": 2.65, "highest_sound_speed_in_any_direction_in_km/s": 5.12, "lowest_sound_speed_in_any_direction_in_km/s": 1.92, "acoustic_impedance_of_a_polycrystal_in_MRayl": 43.6, "Debye_temperature_from_the_elastic_constants_in_K": 327, "least_lattice_thermal_conductivity_at_300_K_by_Cahill's_model_in_W/(m_K)": 0.84, "lattice_thermal_conductivity_at_300_K_by_Slack's_formula_in_W/(m_K)": null}, "notes_on_the_results": {"notes": ["Sound, from the elastic constants by the DFT code's BLYP: in a polycrystal 4.87 km/s lengthwise and 2.38 in shear, from a bulk modulus of 145 GPa, a shear modulus of 50.6 GPa and a density of 8.95 g/cm³. Its acoustic impedance is 43.6 MRayl.", "The three waves' speeds in km/s are 4.59, 2.75 and 2.75 along a. Over all directions they range from 1.92 to 5.12.", "Debye temperature: 327 K, from a mean speed of 2.65 km/s, which is over the single crystal's directions and weights the slowest waves most.", "Cahill's model gives 0.84 W/(m K) at 300 K for the conductivity that its lattice would have as a glass, which is roughly the least that it could have.", "In BLYP it is a metal, whose electrons carry and scatter heat, so Slack's estimate is left out."]}, "run_times": {"this_calculation": ["BLYP relaxation in a fixed cell for the elastic constants, 2 runs (5 atoms, 17×17×17 k-mesh, 1 step): 7 to 15 s each on 16 vCPUs."]}}